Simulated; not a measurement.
{"formula": "V6Rh5Pd", "space_group": "Pm", "property": "relaxed structure and formation energy", "method": {"name": "r²SCAN", "program": "dft", "known_error": "On magnetic metals in our tests, it missed measured formation enthalpies by 0.08 eV per atom and volumes by 2% on average. Its competing phases and elements may have used any of our builds. Put on one zero, their energies agreed within 0.13 meV per atom in nine of ten, but about one magnetic run in fifty ended in another state."}, "notes": ["A learned potential took the relaxation's first steps, and DFT finished it. No distortion of lower symmetry was looked for, except any that an order of spins or orbitals brings, so the crystal may be unstable against one.", "The hull is built from a list of measured and predicted phases of these elements, in the same method. Most of those were relaxed by a learned potential and then loosely by DFT, which in a few left the potential's cell as it was.", "In our tests the cohesive energies of 22 transition metals missed by 0.4 eV per atom on average, and a compound carries its elements' errors in proportion.", "The states at the Fermi level are averaged over about 0.1 eV.", "A label such as V1 counts that element's sites, in the structure's order.", "The formation energy is relative to bcc V, fcc Rh and fcc Pd (ferromagnetic in r²SCAN, unlike the real metal; the moments lower that metal by about 10 meV per Pd atom).", "Our list of phases has no other structure of this formula, so none was compared.", "r²SCAN can give a metal moments that are too large, or that the real one lacks, and can choose the wrong order."], "caution": "Some of these results are doubtful; see the notes after them.", "structure": {"cell": {"a": 4.504, "b": 5.529, "c": 6.573, "beta": 95.5}, "sites": [["V", "2c", 0, 0.2438, 0], ["V", "2c", 0.2817, 0.2484, 0.6841], ["V", "2c", 0.5664, 0.2497, 0.3815], ["Rh", "1a", 0.0658, 0, 0.3365], ["Rh", "1a", 0.499, 0, 0.0448], ["Rh", "1a", 0.7814, 0, 0.6893], ["Rh", "1b", 0.0666, 0.5, 0.332], ["Rh", "1b", 0.7864, 0.5, 0.6905], ["Pd", "1b", 0.5017, 0.5, 0.0399]], "relaxed_in": "r²SCAN", "before_relaxation": {"source": "a calculated one from the Alexandria database", "space_group": "P2/m", "cell": {"a": 4.596, "b": 5.459, "c": 6.608, "beta": 92.42}, "sites": [["V", "2i", 0, 0.2451, 0], ["V", "4o", 0.3378, 0.2485, 0.659], ["Rh", "1d", 0.5, 0, 0], ["Rh", "2m", 0.1624, 0, 0.3315], ["Rh", "2n", 0.159, 0.5, 0.3289], ["Pd", "1e", 0.5, 0.5, 0]]}}, "values": {"formation_energy_eV_per_atom": -0.389, "energy_above_hull_meV_per_atom": 31, "cohesive_energy_eV_per_atom": 5.33, "band_gap_eV": 0.0, "states_at_fermi_level_per_eV_per_atom": 0.54, "unenhanced_sommerfeld_coefficient_mJ_per_K2_per_mol_of_atoms": 1.26, "density_g_per_cm3": 9.44, "volume_Å3_per_atom": 13.58, "magnetic_order": "ferrimagnetic", "kind_of_order_is_decided_in_this_method": false, "net_moment_μB_per_formula_unit": 0.21, "dimensions_of_bonding": 3, "is_polar": true, "nearest_neighbours_Å": {"V–V": 2.47, "V–Rh": 2.56, "V–Pd": 2.63}, "neighbours": {"V1": "5 V (3 at 2.54 to 2.83 and 2 at 3.32 to 3.40 Å), 6 Rh at 2.56 to 2.67 Å and 2 Pd at 2.66 and 2.69 Å", "V2": "4 V at 2.47 to 2.78 Å, 7 Rh at 2.63 to 2.83 Å and 1 Pd at 2.82 Å [cuboctahedron]", "V3": "5 V (3 at 2.47 to 2.77 and 2 at 3.32 to 3.40 Å), 7 Rh at 2.56 to 2.69 Å and 1 Pd at 2.63 Å", "Rh1": "8 V at 2.58 to 2.76 Å and 5 Rh at 2.75 to 3.04 Å", "Rh2 and Rh4": "8 V at 2.59 to 2.83 Å, 2 Pd at 2.76 to 3.04 Å and 3 Rh at 2.76 to 3.04 Å", "Rh3": "8 V (4 at 2.56, 2 at 2.63 and 2 at 2.64 Å) and 4 Rh (1 at 2.75, 2 at 2.76 and 1 at 2.77 Å) [cuboctahedron]", "Rh5": "8 V at 2.58 to 2.66 Å, 1 Pd at 2.74 Å and 3 Rh (2 at 2.76 and 1 at 2.78 Å) [cuboctahedron]", "Pd": "8 V at 2.63 to 2.82 Å and 5 Rh at 2.74 to 3.04 Å"}, "lowest_mixture_of_other_formulas": [{"formula": "VRh", "space_group": "Cmmm", "share_of_atoms": 0.792, "formation_energy_eV_per_atom": -0.442, "structure_is_from": "the Materials Project"}, {"formula": "VPd2", "space_group": "Immm", "share_of_atoms": 0.125, "formation_energy_eV_per_atom": -0.314, "structure_is_from": "the Materials Project"}, {"formula": "V3Rh", "space_group": "Pm-3n", "share_of_atoms": 0.083, "formation_energy_eV_per_atom": -0.365, "structure_is_from": "the Materials Project"}], "energy_above_that_mixture_meV_per_atom": 31}, "notes_on_the_results": {"notes": ["Another order lies about as low in the rougher runs, and the net moment is small, so the kind of order isn't decided.", "The crystal's relaxation began in space group P2/m with 12 atoms in the primitive cell, and didn't keep that symmetry.", "Against the structure on which the magnetic orders were first compared, the lowest one's relaxation strains the crystal by up to 3.3% and shifts atoms by up to 0.28 Å."]}, "run_times": {"relaxation_and_ground_state": ["The learned potential PET-OMat, first guess at the structure, which DFT may not use (12 atoms): 10 s on 4 vCPUs (AMD EPYC).", "r²SCAN single point (12 atoms, 60 k-points, spin-polarised): 5.0 min on 4 vCPUs (AMD EPYC).", "r²SCAN relaxation, 11 runs (spin-polarised): from 30 s (12 atoms, 240 k-points, 5 steps) to 3.9 min (12 atoms, 576 k-points, 12 steps) on 16 vCPUs (AMD EPYC), summing to 19 min.", "r²SCAN single point (12 atoms, 192 k-points, light settings): 13 s on 4 vCPUs (AMD EPYC).", "r²SCAN single point, 51 runs (spin-polarised): from 12 s (12 atoms, 192 k-points, light settings) to 78 s (24 atoms, 288 k-points) on 16 vCPUs (AMD EPYC), summing to 30 min.", "r²SCAN single point with band energies (12 atoms, 576 k-points, bands at 393 k-points, spin-polarised): 73 s on 16 vCPUs (AMD EPYC).", "Together these used 14 vCPU-hours."]}}